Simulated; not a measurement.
{"formula": "BaO", "space_group": "Fm-3m", "property": "orbital make-up of the electronic states", "method": {"name": "r²SCAN, with Löwdin's projections of the states", "program": "our DFT code", "known_error": "In our tests on 61 crystals, our DFT code and VASP agreed within 0.05 eV on a centre and 1 point on a share nine times in ten, but another choice of orbitals often changes a share by 10 to 60% of itself, and typically moves a centre by 0.1 eV, or by 0.3 for an early metal's d and 0.7 for a metal's p."}, "notes": ["Our DFT code projects the states on free atoms' orbitals, made orthogonal by Löwdin's method, and our own script averages over energy, so counts and shares are approximate.", "A shell's centre is the mean energy of the middle 80% of its filled states, over all its element's atoms, and its marks are the means around their 10% and 90% points. Its count includes its share of the bonds, so a formally empty shell has one too.", "What a shell has below the lowest energy that is counted, as in the 2s bands of N, O and F, is left out, so its count can be short.", "Energies are from the valence-band top, and states are counted down to −12 eV, or −17 for Ba 5p. A shell may have gaps between its marks, so its centre is a mean and needn't be a level. Weight in a distant band can pull a mark far out, and the centre too.", "The shares of the highest filled and the lowest empty state are means over any states that are degenerate with them. Those within 0.3 eV can differ, since a flatter band nearby can outweigh that state.", "The rest of the states lies in shells that aren't named, such as most elements' outer s, or in no orbital, as between the atoms. Most metals' empty p shells aren't projected on, so their neighbours' counts and shares take in part of that weight.", "The empty d shell of Ba is projected on for the shares, and not for the counts.", "The d shell of Ba is wide enough to take in part of the neighbours' states, so its weight in the filled states can be too high.", "These states are calculated without spin–orbit coupling, which would split Ba 5p.", "The remaining notes are on the crystal's structure and ground state.", "The gap in r²SCAN is typically 20 to 30% too narrow, by our tests."], "structure": {"cell": {"a": 5.544}, "sites": [["Ba", "4a", 0, 0, 0], ["O", "4b", 0.5, 0.5, 0.5]], "relaxed_in": "r²SCAN", "starting_structure": "a measured one from the Crystallography Open Database"}, "values": {"filled_shells": {"Ba 5p": {"electrons_per_atom": 6.0, "centre_eV": -11.08, "lower_mark_eV": -11.7, "upper_mark_eV": -10.8}, "O 2p": {"electrons_per_atom": 5.5, "centre_eV": -0.93, "lower_mark_eV": -1.5, "upper_mark_eV": -0.4}}, "shares_within_0.3_eV_of_the_valence_band_top_percent": {"O 2p": 86, "Ba 5d": 5, "the rest": 9}, "shares_within_0.3_eV_of_the_conduction_band_bottom_percent": {"Ba 5d": 98, "O 2p": 1, "the rest": 1}, "shares_of_the_highest_filled_state_percent": {"O 2p": 91, "the rest": 9}, "shares_of_the_lowest_empty_state_percent": {"Ba 5d": 100}}, "ground_state": {"method": "r²SCAN", "program": "our DFT code", "energy_above_hull_meV_per_atom": 0, "magnetic_order": "none"}, "notes_on_the_results": {"notes": ["The highest energy at which Ba 5p holds most of the states is −10.64 eV, and the next band begins 8.70 eV above that."]}, "run_times": {"this_property": ["Our DFT code, r²SCAN single point with density of states, 2 runs (2 atoms, 8×8×8 k-mesh, 17×17×17 k-mesh for the density of states): 3 s each on 4 vCPUs (Intel Xeon).", "Of these, the runs added for the analysis of the shells used 12 vCPU-seconds.", "Of these, the runs added for the analysis of the band edges used 12 vCPU-seconds."]}}